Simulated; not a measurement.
{"formula": "Sn4AsSe3", "space_group": "I4/mmm", "property": "optical response and colour of a metal", "method": {"name": "r²SCAN+rVV10", "program": "dft", "known_error": "In our tests on 21 metals, its reflectance near 633 nm missed the measured one by 4 percentage points in the median, but by 19 to 28 in copper, TiN and AuAl₂, and in an earlier test by 38 in VN."}, "notes": ["The spectrum is that of independent particles, without local fields or spin–orbit coupling. The free electrons' damping isn't calculated, but taken as 0.1 eV. The transitions between bands are smeared by 0.1 eV, and their lifetimes, which would smooth peaks and dips, are left out.", "A reflectance is a flat surface's at normal incidence, and the colour is that of its mirror reflection in daylight. They and ε are means over polarisations. The film is free-standing and has that mean ε, and the sunlight is AM1.5G. The sphere is far smaller than the wavelength, and a value for a range is a mean over photon energy.", "The lowest plasmon is taken as the first energy at which ε₁ rises through zero with an ε₂ under 2, or under 5 if that zero is sharp. The strongest peak of energy loss can lie far higher. Over 8 eV ε₁ often grazes zero, so the plasmon can be many eV wide, and another zero could have counted. Its energy hasn't been tested against measurement."], "values": {"unscreened_plasma_energy_of_free_electrons_eV": 3.94, "least_unscreened_plasma_energy_over_polarisations_eV": 2.93, "polarisation_of_plasmon_and_onset": "across c", "lowest_plasmon_eV": 15.77, "interband_onset_eV": null, "reflectance_percent": {"450 nm": 67, "550 nm": 68, "633 nm": 62, "650 nm": 62}, "permittivity_at_633_nm": {"ε1": 10, "ε2": 43}, "interband_ε2": {"0.5 eV": 51, "0.75 eV": 22, "1 eV": 19, "1.25 eV": 18, "1.5 eV": 27, "2 eV": 43, "3 eV": 18, "5 eV": 4.1}, "colour_CIELAB": {"L*": 85, "a*": -3, "b*": 0, "C*": 3}, "sunlight_absorbed_by_an_opaque_piece_percent": 39, "daylight_through_a_10_nm_film_percent": 9, "width_of_hyperbolic_range_eV": 0.0, "absorption_of_a_small_sphere_in_water_um2_per_um3": {"400 to 700 nm": 8.9, "700 to 1350 nm": 3.4}, "mean_interband_ε2_from_800_to_2500_nm": 24}, "structure": {"cell": {"a": 5.886, "c": 11.925}, "sites": [["Sn", "4c", 0, 0.5, 0], ["Sn", "4e", 0, 0, 0.2415], ["As", "2a", 0, 0, 0], ["Se", "2b", 0, 0, 0.5], ["Se", "4d", 0, 0.5, 0.25]], "relaxed_in": "r²SCAN+rVV10", "starting_structure": "a calculated one from the Alexandria database"}, "ground_state": {"method": "r²SCAN+rVV10", "program": "dft", "energy_above_hull_meV_per_atom": 57, "magnetic_order": "none"}, "notes_on_the_results": {"notes": ["The free electrons' plasma energy is 3.94 eV (4.4 across c and 2.9 along c). The plasmon is given for light polarised across c, where the crystal conducts best. That polarisation's ε₁ first rises through zero at 1.08 eV, but with an ε₂ of 22 that is too damped to count as a plasmon. The lowest zero that is sharp, or has little loss, is the plasmon at 15.77 eV.", "Up to 8 eV, the mean ε₂ of the transitions between bands has local peaks of 44 at 2.1 eV and 4.5 at 7.1 eV. For light polarised across c, the ε₂ of the transitions between bands is already over 1 at 0.3 eV, the lowest energy that is looked at, so no onset is given. A clear window, in which it stays under 1 just above the plasmon, is looked for only where the plasmon lies under 5 eV.", "The absorption of a small sphere of it in water has no strong, clear peak between 0.5 and 5 eV, but rises to 121 μm² per μm³ by 5 eV. The sphere's plasmon needs ε₁ near −3.5 and a small ε₂.", "From 0.72 eV to 1.07 eV, ε₁ is negative for one polarisation and positive for another. But to count as hyperbolic it has to be larger in size than ε₂ in both, and no such range is 0.05 eV wide. Within that stretch it comes nearest at 0.77 eV, where ε is −14 + 31i across c and 6.3 + 11i along c."]}, "run_times": {"this_property": ["r²SCAN+rVV10 single point with independent-particle optics (8 atoms, 288 k-points, 144-point k-mesh for the optics, 118 bands, k·p interpolation between the k-points): 55 s on 4 vCPUs (AMD EPYC)."]}}